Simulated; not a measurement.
{"series": "the passivants of one O vacancy (at O147, a vacancy of O) in a stack of amorphous Al₂O₃ on monolayer WSe₂, by the passivant", "what_changes": "the passivant", "about": "These values are gathered from the members' own records, and the series may have further members that aren't given here. A pair of members is compared in the methods that have both. The methods disagree on it if two put it in opposite orders, each by more than any stated margin, and it's otherwise too close to tell if one is within that margin. Signs are counted likewise. A percentage is null where the mean size is within the margin. Agreement between methods doesn't show that they're right.", "quantities": [{"quantity": "the binding energy against the free atoms or radicals, in eV, with the Fermi level at mid-gap in monolayer WSe₂", "methods_and_checks": ["Plane-wave PAW DFT, with waves that fade out about a cutoff of 510 eV and end at 561, the one k-point (¼, ¼, ¼) and 0.01 eV of Gaussian smearing. The meta-GGA r²SCAN and the screened hybrid HSE06 each relaxed all the atoms, at a fixed lattice. In this stack r²SCAN has rVV10 and HSE06 has D3(BJ), and the others have no dispersion. In the model that corrects for periodic images, the sheet has its bulk crystal's permittivities over one layer's spacing, and a further 0.6 Å of vacuum, with smoothed edges, parts it from the insulator on each side. That width was fitted to the far atoms' potentials in 58 charged states of such stacks with glasses, and in five with h-BN. The learned potential PET-MAD proposed the forms. Each defect is in its lowest held charge, and a group such as OH is whole unless a note says otherwise. A layer's band edges are calculated apart, in the same functional on a k-mesh, and lined up by the potential at its inner atoms. They are the bulk material's, and lack a thin layer's confinement, though a monolayer's are those of the lone sheet. A crystal's have r²SCAN's shift from spin–orbit coupling, which nothing else has, and a glass's lie in the tails of its bands. Against 10 measured activation energies of H₂'s reaction with dangling bonds and of the H's loss, with zero-point terms, HSE06 was 0.35 eV off on average (16% of their size). That missed our marks, but beat predicting no change between like cases. The others' mean misses were: HISS 0.36 eV (17%), r²SCAN 0.39 eV (18%). At the Si and Ge of a channel, its barriers counted from H₂ in the gas were on average 0.33 eV too low (21%), and its energies to free an H atom 0.48 eV too high (18%). Some of the measured barriers count from H₂ dissolved in the oxide, which could move that first error by 0.1 eV (6%) either way. Those are all in Si, SiGe, SiC or SiO₂, and no other material's, passivant's or step's energy was checked. r²SCAN's anharmonic X–H stretches were on average 2.6% from 12 measured ones, some of them on free surfaces. That failed our check, as it did no better between like cases than predicting no change. Against 10 measured levels of dangling bonds at Si and SiC under SiO₂, HSE06 was 0.58 eV off on average (28% of the gap). That failed our check, as it did no better between like cases than predicting no change. On Si its +1/0 levels were on average 0.31 eV too low (28%), and its 0/−1 levels 0.13 eV too high (12%). On SiC those of a C adatom over a second-layer C, which may not be the measured centre, were 2.01 eV too high (62%). Against 46 measured levels of main-group defects in bulk crystals, placed in the middle of such stacks' channels, HSE06 gave a value for 43, and was 0.13 eV off on average (7% of the gap). That missed our marks, but beat predicting no change between like cases. Against 24 measured levels of transition metals placed likewise, HSE06 was 0.18 eV off on average (13% of the gap). That passed our check. Against 9 measured levels in insulators, which are less surely assigned, HSE06 gave a value for 7, and was 0.54 eV off on average (8% of the insulator's calculated gap), mostly too low. That missed our marks, but beat predicting no change between like cases. Against 36 measured valence offsets at insulators, HSE06 was 0.73 eV off on average (36% of their size), mostly too low. That missed our marks, but beat predicting no change between like cases. HSE06's isotropic hyperfine couplings were a median of 22% from 9 measured ones. That missed our marks, but beat predicting no change between like cases."], "members": [{"member": "2 F", "note": "Bare: In charge +2 the atoms ended in different forms in HSE06 and r²SCAN, so part of their difference is one of structure.", "HSE06": 11.32, "HISS": 11.37, "r²SCAN": 11.92}, {"member": "2 H", "note": "In HSE06's charge +4 the passivant has left the vacancy's neighbours, and bonds only to O116 and O114. The stack's own O116 lies within 1.2 Å of the vacant site, so that charge's energies and levels aren't those of an open vacancy. Bare: In charge +2 the atoms ended in different forms in HSE06 and r²SCAN, so part of their difference is one of structure. With the passivant: In r²SCAN charge +4 lies 2.00 eV lower, by its relaxation alone, once the defect has moved to a site nearby, which isn't counted here. With the passivant: In HSE06 these atoms have left their sites in the clean stack, by up to 1.7 Å: in charge +2 and +1, Al106. The energies and levels of such a charge include that rearrangement. With the passivant: In HSE06's charge +4 the stack has rebonded well beyond the defect, and an atom over 5 Å away has moved by over 1 Å. Its energy and levels include that rearrangement. With the passivant: In HSE06's charge +4, +2 and +1 the whole sheet has slid along the film, as only so small a cell allows. That is in its energy. With the passivant: In HSE06 the far atoms' potential fits the model of charge +4 poorly, so its correction is less sure.", "HSE06": 5.01, "HISS": 4.9, "r²SCAN": 5.2}, {"member": "F", "note": "At mid-gap HSE06 has the charge 0 when bare, and +1 with the passivant. Bare: In charge +2 the atoms ended in different forms in HSE06 and r²SCAN, so part of their difference is one of structure. With the passivant: In charge +1 the atoms ended in different forms in HSE06 and r²SCAN, so part of their difference is one of structure. With the passivant: In HSE06's charge −1 the whole sheet has slid along the film, as only so small a cell allows. That is in its energy.", "HSE06": 6.0, "HISS": 6.15, "r²SCAN": 6.28}, {"member": "H", "note": "At mid-gap HSE06 has the charge 0 when bare, and +1 with the passivant. In HSE06's charge +3 the passivant has left the vacancy's neighbours, and bonds only to O191. That charge's energies and levels are those of the open vacancy with the passivant beside it. Bare: In charge +2 the atoms ended in different forms in HSE06 and r²SCAN, so part of their difference is one of structure. With the passivant: In r²SCAN charge +3 lies 3.91 eV lower, by its relaxation alone, once the defect has moved to a site nearby, which isn't counted here. With the passivant: In HSE06's charge +3 the stack has rebonded well beyond the defect, and an atom over 5 Å away has moved by over 1 Å. Its energy and levels include that rearrangement.", "HSE06": 2.78, "HISS": 2.77, "r²SCAN": 2.89}, {"member": "N", "note": "At mid-gap HSE06 has the charge 0 when bare, and −1 with the passivant. Bare: In charge +2 the atoms ended in different forms in HSE06 and r²SCAN, so part of their difference is one of structure. With the passivant: In charge +1 the atoms ended in different forms in HSE06 and r²SCAN, so part of their difference is one of structure.", "HSE06": 5.89, "HISS": 5.51, "r²SCAN": 5.94}], "agreement": {"margin": 0.05, "all methods": {"on_each_member's_sign": {"agree": 5, "disagree": 0}, "on_each_pair's_order": {"agree": 10, "disagree": 0}}, "HISS against HSE06": {"on_each_member's_sign": {"agree": 5, "disagree": 0}, "on_each_pair's_order": {"agree": 10, "disagree": 0}, "mean_difference": -0.06, "mean_absolute_difference_as_percent_of_the_mean_size": 2.3, "mean_absolute_difference_in_changes_between_members_as_percent_of_their_mean_size": 6.8}, "r²SCAN against HSE06": {"on_each_member's_sign": {"agree": 5, "disagree": 0}, "on_each_pair's_order": {"agree": 10, "disagree": 0}, "mean_difference": 0.246, "mean_absolute_difference_as_percent_of_the_mean_size": 4.0, "mean_absolute_difference_in_changes_between_members_as_percent_of_their_mean_size": 7.0}}}, {"quantity": "the energy that passivation takes up, in eV, with atoms exchanged with their elements and the Fermi level at mid-gap in monolayer WSe₂", "methods_and_checks": ["Plane-wave PAW DFT, with waves that fade out about a cutoff of 510 eV and end at 561, the one k-point (¼, ¼, ¼) and 0.01 eV of Gaussian smearing. The meta-GGA r²SCAN and the screened hybrid HSE06 each relaxed all the atoms, at a fixed lattice. In this stack r²SCAN has rVV10 and HSE06 has D3(BJ), and the others have no dispersion. In the model that corrects for periodic images, the sheet has its bulk crystal's permittivities over one layer's spacing, and a further 0.6 Å of vacuum, with smoothed edges, parts it from the insulator on each side. That width was fitted to the far atoms' potentials in 58 charged states of such stacks with glasses, and in five with h-BN. The learned potential PET-MAD proposed the forms. Each defect is in its lowest held charge, and a group such as OH is whole unless a note says otherwise. A layer's band edges are calculated apart, in the same functional on a k-mesh, and lined up by the potential at its inner atoms. They are the bulk material's, and lack a thin layer's confinement, though a monolayer's are those of the lone sheet. A crystal's have r²SCAN's shift from spin–orbit coupling, which nothing else has, and a glass's lie in the tails of its bands. Against 10 measured activation energies of H₂'s reaction with dangling bonds and of the H's loss, with zero-point terms, HSE06 was 0.35 eV off on average (16% of their size). That missed our marks, but beat predicting no change between like cases. The others' mean misses were: HISS 0.36 eV (17%), r²SCAN 0.39 eV (18%). At the Si and Ge of a channel, its barriers counted from H₂ in the gas were on average 0.33 eV too low (21%), and its energies to free an H atom 0.48 eV too high (18%). Some of the measured barriers count from H₂ dissolved in the oxide, which could move that first error by 0.1 eV (6%) either way. Those are all in Si, SiGe, SiC or SiO₂, and no other material's, passivant's or step's energy was checked. r²SCAN's anharmonic X–H stretches were on average 2.6% from 12 measured ones, some of them on free surfaces. That failed our check, as it did no better between like cases than predicting no change. Against 10 measured levels of dangling bonds at Si and SiC under SiO₂, HSE06 was 0.58 eV off on average (28% of the gap). That failed our check, as it did no better between like cases than predicting no change. On Si its +1/0 levels were on average 0.31 eV too low (28%), and its 0/−1 levels 0.13 eV too high (12%). On SiC those of a C adatom over a second-layer C, which may not be the measured centre, were 2.01 eV too high (62%). Against 46 measured levels of main-group defects in bulk crystals, placed in the middle of such stacks' channels, HSE06 gave a value for 43, and was 0.13 eV off on average (7% of the gap). That missed our marks, but beat predicting no change between like cases. Against 24 measured levels of transition metals placed likewise, HSE06 was 0.18 eV off on average (13% of the gap). That passed our check. Against 9 measured levels in insulators, which are less surely assigned, HSE06 gave a value for 7, and was 0.54 eV off on average (8% of the insulator's calculated gap), mostly too low. That missed our marks, but beat predicting no change between like cases. Against 36 measured valence offsets at insulators, HSE06 was 0.73 eV off on average (36% of their size), mostly too low. That missed our marks, but beat predicting no change between like cases. HSE06's isotropic hyperfine couplings were a median of 22% from 9 measured ones. That missed our marks, but beat predicting no change between like cases."], "members": [{"member": "2 F", "note": "Bare: In charge +2 the atoms ended in different forms in HSE06 and r²SCAN, so part of their difference is one of structure.", "HSE06": -9.76, "HISS": -10.07, "r²SCAN": -10.19}, {"member": "2 H", "note": "In HSE06's charge +4 the passivant has left the vacancy's neighbours, and bonds only to O116 and O114. The stack's own O116 lies within 1.2 Å of the vacant site, so that charge's energies and levels aren't those of an open vacancy. Bare: In charge +2 the atoms ended in different forms in HSE06 and r²SCAN, so part of their difference is one of structure. With the passivant: In r²SCAN charge +4 lies 2.00 eV lower, by its relaxation alone, once the defect has moved to a site nearby, which isn't counted here. With the passivant: In HSE06 these atoms have left their sites in the clean stack, by up to 1.7 Å: in charge +2 and +1, Al106. The energies and levels of such a charge include that rearrangement. With the passivant: In HSE06's charge +4 the stack has rebonded well beyond the defect, and an atom over 5 Å away has moved by over 1 Å. Its energy and levels include that rearrangement. With the passivant: In HSE06's charge +4, +2 and +1 the whole sheet has slid along the film, as only so small a cell allows. That is in its energy. With the passivant: In HSE06 the far atoms' potential fits the model of charge +4 poorly, so its correction is less sure.", "r²SCAN": -0.53}, {"member": "F", "note": "At mid-gap HSE06 has the charge 0 when bare, and +1 with the passivant. Bare: In charge +2 the atoms ended in different forms in HSE06 and r²SCAN, so part of their difference is one of structure. With the passivant: In charge +1 the atoms ended in different forms in HSE06 and r²SCAN, so part of their difference is one of structure. With the passivant: In HSE06's charge −1 the whole sheet has slid along the film, as only so small a cell allows. That is in its energy.", "HSE06": -5.22, "HISS": -5.5, "r²SCAN": -5.42}, {"member": "H", "note": "At mid-gap HSE06 has the charge 0 when bare, and +1 with the passivant. In HSE06's charge +3 the passivant has left the vacancy's neighbours, and bonds only to O191. That charge's energies and levels are those of the open vacancy with the passivant beside it. Bare: In charge +2 the atoms ended in different forms in HSE06 and r²SCAN, so part of their difference is one of structure. With the passivant: In r²SCAN charge +3 lies 3.91 eV lower, by its relaxation alone, once the defect has moved to a site nearby, which isn't counted here. With the passivant: In HSE06's charge +3 the stack has rebonded well beyond the defect, and an atom over 5 Å away has moved by over 1 Å. Its energy and levels include that rearrangement.", "HSE06": -0.52, "HISS": -0.5, "r²SCAN": -0.56}, {"member": "N", "note": "At mid-gap HSE06 has the charge 0 when bare, and −1 with the passivant. Bare: In charge +2 the atoms ended in different forms in HSE06 and r²SCAN, so part of their difference is one of structure. With the passivant: In charge +1 the atoms ended in different forms in HSE06 and r²SCAN, so part of their difference is one of structure.", "HSE06": -0.98, "HISS": -0.82, "r²SCAN": -1.15}]}, {"quantity": "the level +1/0 with the passivant, in eV over the valence edge of monolayer WSe₂", "methods_and_checks": ["Plane-wave PAW DFT, with waves that fade out about a cutoff of 510 eV and end at 561, the one k-point (¼, ¼, ¼) and 0.01 eV of Gaussian smearing. The meta-GGA r²SCAN and the screened hybrid HSE06 each relaxed all the atoms, at a fixed lattice. In this stack r²SCAN has rVV10 and HSE06 has D3(BJ), and the others have no dispersion. In the model that corrects for periodic images, the sheet has its bulk crystal's permittivities over one layer's spacing, and a further 0.6 Å of vacuum, with smoothed edges, parts it from the insulator on each side. That width was fitted to the far atoms' potentials in 58 charged states of such stacks with glasses, and in five with h-BN. The learned potential PET-MAD proposed the forms. Each defect is in its lowest held charge, and a group such as OH is whole unless a note says otherwise. A layer's band edges are calculated apart, in the same functional on a k-mesh, and lined up by the potential at its inner atoms. They are the bulk material's, and lack a thin layer's confinement, though a monolayer's are those of the lone sheet. A crystal's have r²SCAN's shift from spin–orbit coupling, which nothing else has, and a glass's lie in the tails of its bands. Against 10 measured activation energies of H₂'s reaction with dangling bonds and of the H's loss, with zero-point terms, HSE06 was 0.35 eV off on average (16% of their size). That missed our marks, but beat predicting no change between like cases. The others' mean misses were: HISS 0.36 eV (17%), r²SCAN 0.39 eV (18%). At the Si and Ge of a channel, its barriers counted from H₂ in the gas were on average 0.33 eV too low (21%), and its energies to free an H atom 0.48 eV too high (18%). Some of the measured barriers count from H₂ dissolved in the oxide, which could move that first error by 0.1 eV (6%) either way. Those are all in Si, SiGe, SiC or SiO₂, and no other material's, passivant's or step's energy was checked. r²SCAN's anharmonic X–H stretches were on average 2.6% from 12 measured ones, some of them on free surfaces. That failed our check, as it did no better between like cases than predicting no change. Against 10 measured levels of dangling bonds at Si and SiC under SiO₂, HSE06 was 0.58 eV off on average (28% of the gap). That failed our check, as it did no better between like cases than predicting no change. On Si its +1/0 levels were on average 0.31 eV too low (28%), and its 0/−1 levels 0.13 eV too high (12%). On SiC those of a C adatom over a second-layer C, which may not be the measured centre, were 2.01 eV too high (62%). Against 46 measured levels of main-group defects in bulk crystals, placed in the middle of such stacks' channels, HSE06 gave a value for 43, and was 0.13 eV off on average (7% of the gap). That missed our marks, but beat predicting no change between like cases. Against 24 measured levels of transition metals placed likewise, HSE06 was 0.18 eV off on average (13% of the gap). That passed our check. Against 9 measured levels in insulators, which are less surely assigned, HSE06 gave a value for 7, and was 0.54 eV off on average (8% of the insulator's calculated gap), mostly too low. That missed our marks, but beat predicting no change between like cases. Against 36 measured valence offsets at insulators, HSE06 was 0.73 eV off on average (36% of their size), mostly too low. That missed our marks, but beat predicting no change between like cases. HSE06's isotropic hyperfine couplings were a median of 22% from 9 measured ones. That missed our marks, but beat predicting no change between like cases."], "members": [{"member": "2 H", "note": "In HSE06 these two charges are never the lowest together. In HSE06's charge +4 the passivant has left the vacancy's neighbours, and bonds only to O116 and O114. The stack's own O116 lies within 1.2 Å of the vacant site, so that charge's energies and levels aren't those of an open vacancy. Bare: In charge +2 the atoms ended in different forms in HSE06 and r²SCAN, so part of their difference is one of structure. With the passivant: In r²SCAN charge +4 lies 2.00 eV lower, by its relaxation alone, once the defect has moved to a site nearby, which isn't counted here. With the passivant: In HSE06 these atoms have left their sites in the clean stack, by up to 1.7 Å: in charge +2 and +1, Al106. The energies and levels of such a charge include that rearrangement. With the passivant: In HSE06's charge +4 the stack has rebonded well beyond the defect, and an atom over 5 Å away has moved by over 1 Å. Its energy and levels include that rearrangement. With the passivant: In HSE06's charge +4, +2 and +1 the whole sheet has slid along the film, as only so small a cell allows. That is in its energy. With the passivant: In HSE06 the far atoms' potential fits the model of charge +4 poorly, so its correction is less sure.", "HSE06": 0.23, "HISS": 0.32, "TASK": -0.51, "r²SCAN": -0.1}, {"member": "F", "note": "Bare: In charge +2 the atoms ended in different forms in HSE06 and r²SCAN, so part of their difference is one of structure. With the passivant: In charge +1 the atoms ended in different forms in HSE06 and r²SCAN, so part of their difference is one of structure. With the passivant: In HSE06's charge −1 the whole sheet has slid along the film, as only so small a cell allows. That is in its energy.", "HSE06": 1.63, "r²SCAN": 1.44}, {"member": "N", "note": "Bare: In charge +2 the atoms ended in different forms in HSE06 and r²SCAN, so part of their difference is one of structure. With the passivant: In charge +1 the atoms ended in different forms in HSE06 and r²SCAN, so part of their difference is one of structure.", "HSE06": -0.31, "HISS": -0.26, "TASK": -0.88, "r²SCAN": -0.72}], "agreement": {"margin": 0.05, "r²SCAN against HSE06": {"on_each_member's_sign": {"agree": 2, "disagree": 1}, "on_each_pair's_order": {"agree": 3, "disagree": 0}, "mean_difference": -0.31, "mean_absolute_difference_as_percent_of_the_mean_size": 42.9, "mean_absolute_difference_in_changes_between_members_as_percent_of_their_mean_size": 11.3}, "HISS against HSE06": {"on_each_member's_sign": {"agree": 2, "disagree": 0}, "on_each_pair's_order": {"agree": 1, "disagree": 0}, "mean_difference": 0.07, "mean_absolute_difference_as_percent_of_the_mean_size": 25.9, "mean_absolute_difference_in_changes_between_members_as_percent_of_their_mean_size": 7.4}, "TASK against HSE06": {"on_each_member's_sign": {"agree": 1, "disagree": 1}, "on_each_pair's_order": {"agree": 1, "disagree": 0}, "mean_difference": -0.655, "mean_absolute_difference_as_percent_of_the_mean_size": 242.6, "mean_absolute_difference_in_changes_between_members_as_percent_of_their_mean_size": 31.5}}}, {"quantity": "the level 0/−1 with the passivant, in eV over the valence edge of monolayer WSe₂", "methods_and_checks": ["Plane-wave PAW DFT, with waves that fade out about a cutoff of 510 eV and end at 561, the one k-point (¼, ¼, ¼) and 0.01 eV of Gaussian smearing. The meta-GGA r²SCAN and the screened hybrid HSE06 each relaxed all the atoms, at a fixed lattice. In this stack r²SCAN has rVV10 and HSE06 has D3(BJ), and the others have no dispersion. In the model that corrects for periodic images, the sheet has its bulk crystal's permittivities over one layer's spacing, and a further 0.6 Å of vacuum, with smoothed edges, parts it from the insulator on each side. That width was fitted to the far atoms' potentials in 58 charged states of such stacks with glasses, and in five with h-BN. The learned potential PET-MAD proposed the forms. Each defect is in its lowest held charge, and a group such as OH is whole unless a note says otherwise. A layer's band edges are calculated apart, in the same functional on a k-mesh, and lined up by the potential at its inner atoms. They are the bulk material's, and lack a thin layer's confinement, though a monolayer's are those of the lone sheet. A crystal's have r²SCAN's shift from spin–orbit coupling, which nothing else has, and a glass's lie in the tails of its bands. Against 10 measured activation energies of H₂'s reaction with dangling bonds and of the H's loss, with zero-point terms, HSE06 was 0.35 eV off on average (16% of their size). That missed our marks, but beat predicting no change between like cases. The others' mean misses were: HISS 0.36 eV (17%), r²SCAN 0.39 eV (18%). At the Si and Ge of a channel, its barriers counted from H₂ in the gas were on average 0.33 eV too low (21%), and its energies to free an H atom 0.48 eV too high (18%). Some of the measured barriers count from H₂ dissolved in the oxide, which could move that first error by 0.1 eV (6%) either way. Those are all in Si, SiGe, SiC or SiO₂, and no other material's, passivant's or step's energy was checked. r²SCAN's anharmonic X–H stretches were on average 2.6% from 12 measured ones, some of them on free surfaces. That failed our check, as it did no better between like cases than predicting no change. Against 10 measured levels of dangling bonds at Si and SiC under SiO₂, HSE06 was 0.58 eV off on average (28% of the gap). That failed our check, as it did no better between like cases than predicting no change. On Si its +1/0 levels were on average 0.31 eV too low (28%), and its 0/−1 levels 0.13 eV too high (12%). On SiC those of a C adatom over a second-layer C, which may not be the measured centre, were 2.01 eV too high (62%). Against 46 measured levels of main-group defects in bulk crystals, placed in the middle of such stacks' channels, HSE06 gave a value for 43, and was 0.13 eV off on average (7% of the gap). That missed our marks, but beat predicting no change between like cases. Against 24 measured levels of transition metals placed likewise, HSE06 was 0.18 eV off on average (13% of the gap). That passed our check. Against 9 measured levels in insulators, which are less surely assigned, HSE06 gave a value for 7, and was 0.54 eV off on average (8% of the insulator's calculated gap), mostly too low. That missed our marks, but beat predicting no change between like cases. Against 36 measured valence offsets at insulators, HSE06 was 0.73 eV off on average (36% of their size), mostly too low. That missed our marks, but beat predicting no change between like cases. HSE06's isotropic hyperfine couplings were a median of 22% from 9 measured ones. That missed our marks, but beat predicting no change between like cases."], "members": [{"member": "F", "note": "Bare: In charge +2 the atoms ended in different forms in HSE06 and r²SCAN, so part of their difference is one of structure. With the passivant: In charge +1 the atoms ended in different forms in HSE06 and r²SCAN, so part of their difference is one of structure. With the passivant: In HSE06's charge −1 the whole sheet has slid along the film, as only so small a cell allows. That is in its energy.", "HSE06": 1.74}, {"member": "N", "note": "Bare: In charge +2 the atoms ended in different forms in HSE06 and r²SCAN, so part of their difference is one of structure. With the passivant: In charge +1 the atoms ended in different forms in HSE06 and r²SCAN, so part of their difference is one of structure.", "HSE06": -0.25, "HISS": -0.12}]}]}